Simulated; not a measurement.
{"formula": "AgGaTeS", "space_group": "Cc", "property": "surface energy and band edges", "of": {"face": "(1 1 0)", "terminations": ["Ag, with Te at 0.66 Å beneath it as cut", "Te, with Ga at 0.72 Å beneath it as cut"]}, "method": {"name": "r²SCAN+rVV10 on a slab", "program": "dft"}, "notes": ["The cut breaks 5.3 Ag–Te (2.78 to 2.81 Å), 2.6 Ag–S (2.53 Å) and 2.6 Ga–Te (2.61 Å) bonds per nm², for the two new faces together.", "The slab's two sides differ, so its energy and stress are their means, and any pair of numbers is in the order of the terminations.", "The slab is bare and stoichiometric. A learned potential (PET-OMat) chose its cut.", "The values leave out spin–orbit coupling.", "The remaining notes are on the crystal's structure and ground state.", "r²SCAN+rVV10 puts Cu's and Ag's filled d levels too high, so such a compound's gap is typically 0.6 to 1.1 eV too narrow, and can close."], "caution": "Some of these results are doubtful; see the notes after them.", "structure": {"cell": {"a": 8.519, "b": 8.545, "c": 6.87, "beta": 125.84}, "sites": [["Ag", "4a", 0, 0.152, 0], ["Ga", "4a", 0.0377, 0.3894, 0.5004], ["Te", "4a", 0.1611, 0.1314, 0.7473], ["S", "4a", 0.1377, 0.3969, 0.253]], "relaxed_in": "r²SCAN+rVV10", "starting_structure": "a calculated one, made by putting other elements into a structure from the Materials Project or the Crystallography Open Database and relaxing it with the learned potential PET-OMat", "slab": {"atoms": 32, "thickness_A": 21.5, "surface_cell": {"a": 6.03, "b": 6.87, "gamma": 114.4}}}, "values": {"mean_surface_energy_J_per_m2": null, "ionisation_energy_eV": null, "electron_affinity_eV": null}, "ground_state": {"method": "r²SCAN+rVV10", "program": "dft", "energy_above_hull_meV_per_atom": 27, "magnetic_order": "none"}, "notes_on_the_results": {"notes": ["As cut, the slab has an electric field inside, from a polar cut or from charge that passes between its sides, and it wasn't relaxed. Another termination of this face needn't have one. Such a field tilts a slab's levels, and makes its energy depend on its thickness. So its figures are unreliable, and none is given as a value."], "on_the_method": {"known_error": "None applies, since it gives no value."}}, "run_times": {"this_property": ["The learned potential PET-OMat, first guess at the structure, which DFT may not use (8 atoms): 8 s on 4 vCPUs (Intel Xeon).", "The learned potential PET-OMat, screening and relaxations of candidate slabs, 5 runs (at most 128 atoms): from 42 s (1 face) to 3.9 min (13 faces) on 16 vCPUs (Intel Xeon), summing to 7.8 min.", "r²SCAN+rVV10 relaxation in a fixed cell, 6 runs (cell with vacuum): from 28 s (24 atoms, 9 k-points, 5 steps) to 69 s (64 atoms, 3 k-points, 6 steps) on 16 vCPUs (AMD EPYC), summing to 4.5 min.", "r²SCAN+rVV10 single point, 9 runs: from 13 s (8 atoms, 54 k-points) to 72 s (24 atoms, 9 k-points, cell with vacuum) on 4 vCPUs (AMD EPYC), summing to 4.9 min.", "r²SCAN+rVV10 single point, 11 runs (cell with vacuum): from 16 s (40 atoms, 2 k-points) to 69 s (64 atoms, 8 k-points) on 16 vCPUs (AMD EPYC), summing to 6.1 min.", "r²SCAN+rVV10 single point with band energies, 3 runs (cell with vacuum): from 61 s (40 atoms, 9 k-points, bands at 20 k-points) to 3.0 min (64 atoms, 8 k-points, bands at 17 k-points) on 16 vCPUs (AMD EPYC), summing to 5.0 min.", "r²SCAN+rVV10 single point with band energies, 2 runs (8 atoms, bands at 1 k-point): 11 s (36 k-points) and 17 s (75 k-points) on 4 vCPUs (AMD EPYC).", "HSE06 single point with band energies (8 atoms, 75 k-points, bands at 4 k-points): 43 s on 16 vCPUs (AMD EPYC).", "HSE06 single point, 3 runs (cell with vacuum): from 5.3 min (24 atoms, 4 k-points) to 6.5 min (40 atoms, 2 k-points) on 16 vCPUs (AMD EPYC), summing to 17 min.", "Together these used 11 vCPU-hours.", "These runs were for 8 cuts of its faces together."]}}